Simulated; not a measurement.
{"formula": "FeP4", "space_group": "P2_1/c", "property": "Bader charges", "method": {"name": "r²SCAN, with Bader's analysis of the density", "program": "our DFT code", "known_error": "In our tests on over 100 crystals, our DFT code's and VASP's mean charges of an element differed by 0.01 e in the median, and by about 0.3 e at most, in perchlorates, where our DFT code's match a calculation with all the electrons."}, "notes": ["Sites are numbered by element in the order of the structure's list, and are given only where an element's atoms differ by 0.05 e or more.", "A Bader charge is not an oxidation state: in a salt it's usually smaller, and in an alloy it also counts how the atoms share the space.", "Our own script averages the atoms' charges, and gives any maximum of the density on a bond between two like atoms of a non-metal or metalloid to those atoms.", "The remaining notes are on the crystal's structure and ground state.", "A real form can lie above another if it is made at high pressure or temperature. DFT can also misrank two forms, as r²SCAN puts rutile above anatase, and hcp Co above bcc.", "r²SCAN puts the magnetic metals Cr, Fe and Co too low in energy beside many of their compounds, so one that has been made can seem unstable, most of all where that element is among its competing phases.", "The gap in r²SCAN is typically 20 to 30% too narrow, by our tests."], "caution": "The crystal's structure or ground state is in some doubt; see the notes after the results.", "structure": {"cell": {"a": 4.615, "b": 13.641, "c": 6.996, "beta": 101.57}, "sites": [["Fe", "2a", 0, 0, 0], ["Fe", "4e", 0.1427, 0.1695, 0.3812], ["P", "4e", 0.0725, 0.7249, 0.8644], ["P", "4e", 0.1961, 0.5535, 0.2506], ["P", "4e", 0.2636, 0.6129, 0.6953], ["P", "4e", 0.3455, 0.1072, 0.1466], ["P", "4e", 0.3687, 0.056, 0.5706], ["P", "4e", 0.4928, 0.2194, 0.9686]], "relaxed_in": "r²SCAN", "starting_structure": "a calculated one from the Materials Project"}, "values": {"mean_charges_e": {"Fe": 0.38, "P": -0.09}, "charges_of_unlike_sites_e": {"P1": -0.14, "P2": -0.14, "P3": -0.06, "P4": -0.11, "P5": -0.05, "P6": -0.07}, "mean_basin_volumes_Å3": {"Fe": 10.2, "P": 15.4}}, "ground_state": {"method": "r²SCAN", "program": "our DFT code", "energy_above_hull_meV_per_atom": 6, "magnetic_order": "none"}, "notes_on_the_results": {"notes": ["The remaining notes are on the crystal's structure and ground state.", "The crystal lies 6 meV per atom above another structure of this formula, a measured one (COD 1539808) in space group C2/c."]}, "run_times": {"this_property": ["Our DFT code, r²SCAN single point with Bader charges (30 atoms, 108 k-points): 38 s on 16 vCPUs (AMD EPYC)."]}}